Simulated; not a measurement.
{"material": "amorphous Al₀.₉Si₀.₁N₁.₀₃ on 4H-SiC", "family": "amorphous insulators on GaN and silicon carbide", "design": {"channel": "4H-SiC", "host": "Al", "guest": "Si", "share": 0.1, "nitrogen": 1}, "what": "one cell of amorphous Al₀.₉Si₀.₁N₁.₀₃", "formula": "Al59N67Si6", "method": "Quenched from the melt with the learned potential PET-MAD, which also gave the vibrations, and relaxed with its cell in r²SCAN (our DFT code). The gap with vibrations is from one snapshot, so its difference from the gap at rest is noisy. A gap is at Γ. It passes over one filled level for every 20 anions, and up to as many empty ones that are spread over fewer than ten atoms. Our DFT code is version 0.2.0, and VASP is version 6.6.1, in our patched build r10. PET-MAD gives forces in two ways, as the gradient of its energy and by a quicker direct prediction, which needn't agree with it. This cell was quenched with the gradient, and the glasses in the method's own check against measurements with the direct forces. The optical permittivity is from r²SCAN in VASP.", "check_against_measurements": {"summary": "Barriers for holes were compared with 18 photoemission values from three groups, mostly of simple oxides on GaN. A change of insulator within one group's values was 0.63 eV off, against 1.03 eV for predicting no change, but among the metal oxides alone it was hardly better than predicting no change. Barriers for electrons failed the same check (1.6 eV off, no better than no change), and oxynitrides, the interface's own dipole and the other properties are unchecked.", "properties": {"barrier for holes": {"bar": "missed, with an error in a change of 0.63 eV, where 0.5 was allowed and predicting no change gives 1.03", "least_change_taken_as_resolved": "0.65 eV"}}, "failed": {"barrier for electrons": "an error in a change of 1.63 eV, against a bar of 0.50 and 1.60 for predicting no change"}}, "known_limit": "Against 12 measured cases on GaN and SiC, ten of this method's conduction edges were within about 0.8 eV, as often high as low. MgO's was about 3 eV too low, and that of an oxide of Al and Ti 1.5 eV too high. So a change in the barrier for electrons between insulators was no better than predicting none.", "caveats": ["By our own rule, a cell is partly crystallised if its cations' strongest Bragg peak is over half a perfect crystal's. Glassy ones have 0.15 to 0.4 of it, and some lie between.", "The hybrid's gaps of these glasses can miss those of real films by about 2 eV either way. Silica's is 9.9 eV against a measured 8.9 (Afanas'ev and Stesmans, 2000), and MgO's barriers on GaN are 2.3 eV for holes and 0.1 for electrons, against a measured 1.2 and 2.8 (Supardan and colleagues, 2019)."], "quench_ps": 13.8, "partly_crystallised": false, "density_g_cm3": 3.074, "optical_permittivity_zz": 4.41, "gap_ev": {"r2scan": 2.985, "hse06": 3.75, "dielectric_dependent_pbe0": 4.297, "dielectric_dependent_pbe0_with_vibrations": 4.172}, "cations": {"Al": {"anions_around": 4.068, "median_bond_angstrom": 1.901}, "Si": {"anions_around": 4.0, "median_bond_angstrom": 1.724}}, "largest_force_left_ev_angstrom": 0.024, "structure_from_learned_potential": {"lattice_angstrom": [[11.352, 0.0, 0.0], [0.0, 11.352, 0.0], [0.0, 0.0, 11.352]], "sites_fractional": [["Si", 0.3487, 0.6897, 0.749], ["N", 0.3429, 0.4581, 0.3926], ["N", 0.79, 0.8287, 0.9644], ["Al", 0.4393, 0.0252, 0.567], ["Al", 0.4543, 0.5516, 0.4922], ["Al", 0.8806, 0.1664, 0.966], ["N", 0.3669, 0.8265, 0.8038], ["N", 0.1764, 0.59, 0.23], ["Al", 0.6236, 0.0073, 0.3936], ["N", 0.5964, 0.6461, 0.4632], ["Al", 0.4845, 0.5418, 0.9513], ["Al", 0.7978, 0.1975, 0.4577], ["N", 0.0103, 0.4388, 0.7399], ["Al", 0.7141, 0.9362, 0.5913], ["Al", 0.1921, 0.5218, 0.375], ["N", 0.6251, 0.707, 0.7305], ["Al", 0.7459, 0.8672, 0.1187], ["Al", 0.1514, 0.7332, 0.3334], ["N", 0.2925, 0.7319, 0.0349], ["Al", 0.7893, 0.7256, 0.7062], ["Al", 0.603, 0.6367, 0.137], ["Al", 0.3376, 0.0988, 0.9724], ["N", 0.846, 0.3871, 0.9343], ["Al", 0.2357, 0.16, 0.2035], ["N", 0.992, 0.7782, 0.3458], ["N", 0.9408, 0.6802, 0.6322], ["Al", 0.3752, 0.4427, 0.7187], ["N", 0.7161, 0.7314, 0.2152], ["N", 0.5497, 0.9095, 0.6045], ["N", 0.8651, 0.5477, 0.3848], ["N", 0.7483, 0.5145, 0.6362], ["N", 0.1496, 0.8813, 0.6603], ["N", 0.113, 0.4002, 0.4593], ["N", 0.7542, 0.0976, 0.8789], ["N", 0.5046, 0.3044, 0.245], ["Al", 0.7198, 0.5222, 0.475], ["N", 0.1575, 0.5062, 0.9655], ["Al", 0.5989, 0.5424, 0.7257], ["Al", 0.1465, 0.502, 0.8001], ["Al", 0.0636, 0.1479, 0.3878], ["Al", 0.743, 0.16, 0.7299], ["N", 0.2801, 0.8039, 0.2707], ["Al", 0.6183, 0.0537, 0.9598], ["Al", 0.7177, 0.3557, 0.6402], ["N", 0.9525, 0.6557, 0.1077], ["N", 0.9835, 0.0226, 0.779], ["N", 0.5255, 0.897, 0.3176], ["N", 0.0437, 0.7773, 0.8918], ["N", 0.9753, 0.4102, 0.1914], ["Al", 0.636, 0.7729, 0.3542], ["N", 0.3635, 0.0622, 0.2519], ["Al", 0.0611, 0.7662, 0.7253], ["Si", 0.0822, 0.1348, 0.806], ["N", 0.5481, 0.6924, 0.9935], ["Al", 0.5978, 0.2437, 0.3557], ["Al", 0.5384, 0.7439, 0.5936], ["N", 0.9488, 0.025, 0.0018], ["N", 0.2277, 0.4595, 0.6596], ["Al", 0.453, 0.2723, 0.0946], ["N", 0.8435, 0.2842, 0.7068], ["N", 0.5064, 0.1754, 0.9697], ["Al", 0.3647, 0.9164, 0.3432], ["N", 0.3802, 0.055, 0.7163], ["N", 0.3492, 0.2597, 0.5489], ["Al", 0.5161, 0.2851, 0.5714], ["N", 0.012, 0.2363, 0.8925], ["N", 0.4136, 0.4328, 0.0564], ["N", 0.4719, 0.6073, 0.2278], ["Al", 0.6465, 0.7757, 0.8902], ["Al", 0.3041, 0.2047, 0.7015], ["N", 0.1397, 0.6454, 0.4682], ["N", 0.0967, 0.8946, 0.113], ["Al", 0.527, 0.2892, 0.8484], ["Al", 0.9654, 0.4107, 0.3675], ["N", 0.2193, 0.2196, 0.3586], ["Al", 0.4896, 0.9864, 0.1717], ["N", 0.5174, 0.1298, 0.4637], ["Al", 0.4877, 0.933, 0.759], ["N", 0.069, 0.1215, 0.2146], ["Al", 0.2587, 0.9472, 0.7595], ["Si", 0.7463, 0.4994, 0.9319], ["Al", 0.8282, 0.605, 0.2094], ["Al", 0.9859, 0.7948, 0.1836], ["Al", 0.7599, 0.0916, 0.1895], ["N", 0.3596, 0.3156, 0.8212], ["N", 0.0125, 0.0099, 0.4722], ["N", 0.8781, 0.9479, 0.2132], ["N", 0.8249, 0.6116, 0.8498], ["Al", 0.2555, 0.8702, 0.1193], ["N", 0.6017, 0.2462, 0.7067], ["N", 0.5036, 0.4518, 0.6148], ["N", 0.7842, 0.0866, 0.5845], ["Al", 0.3255, 0.6634, 0.1833], ["Al", 0.9704, 0.6621, 0.468], ["N", 0.8348, 0.217, 0.119], ["Al", 0.4379, 0.4514, 0.2335], ["Al", 0.068, 0.9391, 0.9319], ["Si", 0.0016, 0.0096, 0.1378], ["N", 0.5677, 0.917, 0.8906], ["Al", 0.8335, 0.3811, 0.0946], ["Al", 0.2824, 0.3736, 0.9763], ["N", 0.3802, 0.6756, 0.5949], ["Al", 0.1791, 0.6794, 0.9348], ["N", 0.7121, 0.1295, 0.3337], ["N", 0.141, 0.2038, 0.6828], ["N", 0.2861, 0.2286, 0.0663], ["N", 0.6467, 0.0019, 0.1158], ["N", 0.9337, 0.2497, 0.3804], ["N", 0.3799, 0.9535, 0.0487], ["N", 0.1913, 0.6608, 0.7594], ["N", 0.7318, 0.5162, 0.0944], ["Al", 0.9634, 0.2469, 0.2129], ["Al", 0.927, 0.0052, 0.6307], ["Al", 0.1593, 0.9583, 0.528], ["N", 0.3071, 0.9916, 0.4753], ["Al", 0.223, 0.6124, 0.5978], ["N", 0.7416, 0.8852, 0.4358], ["N", 0.8166, 0.8841, 0.7048], ["Al", 0.1043, 0.357, 0.6262], ["Si", 0.9284, 0.3346, 0.818], ["Si", 0.2623, 0.3343, 0.4494], ["N", 0.6805, 0.3353, 0.4737], ["N", 0.4075, 0.5717, 0.8146], ["N", 0.611, 0.4576, 0.8723], ["Al", 0.0714, 0.5284, 0.1164], ["Al", 0.358, 0.1374, 0.4001], ["N", 0.195, 0.0429, 0.8817], ["Al", 0.8974, 0.9113, 0.3783], ["Al", 0.9052, 0.7115, 0.9555], ["Al", 0.8441, 0.9588, 0.8608], ["Al", 0.4284, 0.8174, 0.9635], ["Al", 0.8925, 0.5407, 0.7076]]}, "structure_after_r2scan": {"lattice_angstrom": [[11.192, -0.134, 0.075], [-0.134, 11.505, 0.109], [0.075, 0.109, 11.325]], "sites_fractional": [["Si", 0.3476, 0.6912, 0.7491], ["N", 0.3443, 0.4582, 0.3931], ["N", 0.7906, 0.8284, 0.9637], ["Al", 0.4392, 0.0229, 0.5654], ["Al", 0.4536, 0.5535, 0.4924], ["Al", 0.8801, 0.1637, 0.967], ["N", 0.3636, 0.8265, 0.8035], ["N", 0.1749, 0.5892, 0.2339], ["Al", 0.6208, 0.0052, 0.3938], ["N", 0.5987, 0.6466, 0.4631], ["Al", 0.4827, 0.5426, 0.9503], ["Al", 0.796, 0.1941, 0.4567], ["N", 0.0095, 0.4423, 0.7409], ["Al", 0.7146, 0.9357, 0.5919], ["Al", 0.1927, 0.5203, 0.3787], ["N", 0.6289, 0.7052, 0.7283], ["Al", 0.7459, 0.8677, 0.1174], ["Al", 0.1502, 0.7281, 0.3325], ["N", 0.2908, 0.7325, 0.0361], ["Al", 0.794, 0.7297, 0.7076], ["Al", 0.6022, 0.638, 0.1354], ["Al", 0.3381, 0.0986, 0.9743], ["N", 0.8427, 0.3884, 0.9325], ["Al", 0.2364, 0.1583, 0.2047], ["N", 0.992, 0.7784, 0.3482], ["N", 0.9401, 0.6829, 0.6326], ["Al", 0.3747, 0.4453, 0.7209], ["N", 0.7169, 0.7305, 0.2142], ["N", 0.5482, 0.9079, 0.6047], ["N", 0.8656, 0.5453, 0.3832], ["N", 0.751, 0.5098, 0.6363], ["N", 0.1486, 0.8837, 0.6614], ["N", 0.1129, 0.3969, 0.4602], ["N", 0.7545, 0.0973, 0.8776], ["N", 0.5035, 0.3058, 0.2462], ["Al", 0.7193, 0.5228, 0.4756], ["N", 0.1565, 0.5071, 0.9673], ["Al", 0.6038, 0.5412, 0.723], ["Al", 0.1473, 0.5033, 0.8019], ["Al", 0.0621, 0.1471, 0.3872], ["Al", 0.7436, 0.1598, 0.7285], ["N", 0.2795, 0.8034, 0.2704], ["Al", 0.6161, 0.0533, 0.9582], ["Al", 0.7266, 0.3533, 0.6382], ["N", 0.9543, 0.6576, 0.1094], ["N", 0.9842, 0.0256, 0.7801], ["N", 0.5249, 0.8953, 0.3156], ["N", 0.0463, 0.7805, 0.8925], ["N", 0.974, 0.4085, 0.1908], ["Al", 0.6356, 0.7738, 0.3528], ["N", 0.3646, 0.0627, 0.2514], ["Al", 0.062, 0.7661, 0.7261], ["Si", 0.0823, 0.1378, 0.8072], ["N", 0.5467, 0.6921, 0.9918], ["Al", 0.5965, 0.2396, 0.3544], ["Al", 0.541, 0.7441, 0.5933], ["N", 0.9468, 0.0249, 0.0032], ["N", 0.2278, 0.4617, 0.6604], ["Al", 0.4528, 0.2723, 0.0956], ["N", 0.8511, 0.2814, 0.7033], ["N", 0.5075, 0.1761, 0.971], ["Al", 0.3627, 0.917, 0.3427], ["N", 0.3824, 0.0554, 0.7145], ["N", 0.3539, 0.2597, 0.545], ["Al", 0.52, 0.2932, 0.5713], ["N", 0.012, 0.2381, 0.8934], ["N", 0.4131, 0.4313, 0.0573], ["N", 0.47, 0.6056, 0.2273], ["Al", 0.6464, 0.7769, 0.8881], ["Al", 0.3078, 0.2046, 0.7003], ["N", 0.1389, 0.6416, 0.4694], ["N", 0.0955, 0.8972, 0.1121], ["Al", 0.5291, 0.2918, 0.8489], ["Al", 0.9648, 0.4081, 0.366], ["N", 0.22, 0.2188, 0.359], ["Al", 0.4891, 0.9865, 0.1706], ["N", 0.5175, 0.1254, 0.461], ["Al", 0.4869, 0.9332, 0.758], ["N", 0.0674, 0.1211, 0.2155], ["Al", 0.2572, 0.9495, 0.7602], ["Si", 0.7458, 0.5005, 0.9325], ["Al", 0.8267, 0.6032, 0.2096], ["Al", 0.9822, 0.7964, 0.1855], ["Al", 0.7602, 0.0891, 0.1886], ["N", 0.3607, 0.3155, 0.8206], ["N", 0.0112, 0.009, 0.4729], ["N", 0.877, 0.9459, 0.2152], ["N", 0.8264, 0.6137, 0.8507], ["Al", 0.2543, 0.868, 0.1189], ["N", 0.6048, 0.2507, 0.7074], ["N", 0.5031, 0.4555, 0.6152], ["N", 0.784, 0.086, 0.5854], ["Al", 0.3249, 0.6639, 0.1841], ["Al", 0.9688, 0.6602, 0.4688], ["N", 0.8345, 0.2167, 0.1172], ["Al", 0.4366, 0.4506, 0.2327], ["Al", 0.0673, 0.9405, 0.9336], ["Si", 0.0015, 0.0101, 0.1383], ["N", 0.5679, 0.9161, 0.8889], ["Al", 0.8334, 0.3796, 0.0933], ["Al", 0.2819, 0.3703, 0.9765], ["N", 0.381, 0.6771, 0.5948], ["Al", 0.1779, 0.6796, 0.9351], ["N", 0.7117, 0.1282, 0.3318], ["N", 0.1432, 0.208, 0.6842], ["N", 0.2855, 0.2266, 0.0657], ["N", 0.6479, 0.9998, 0.1133], ["N", 0.934, 0.2481, 0.3789], ["N", 0.3805, 0.9528, 0.0477], ["N", 0.1885, 0.6609, 0.7585], ["N", 0.7317, 0.5154, 0.0943], ["Al", 0.9633, 0.2463, 0.2118], ["Al", 0.9284, 0.0075, 0.6321], ["Al", 0.157, 0.955, 0.526], ["N", 0.306, 0.99, 0.4743], ["Al", 0.2223, 0.6125, 0.5991], ["N", 0.7393, 0.8854, 0.4368], ["N", 0.8184, 0.886, 0.7051], ["Al", 0.1032, 0.358, 0.6284], ["Si", 0.9282, 0.3351, 0.8187], ["Si", 0.2633, 0.3324, 0.4483], ["N", 0.6786, 0.333, 0.4738], ["N", 0.4026, 0.5732, 0.8158], ["N", 0.609, 0.4595, 0.8723], ["Al", 0.0714, 0.5299, 0.1184], ["Al", 0.3589, 0.1367, 0.3999], ["N", 0.196, 0.046, 0.882], ["Al", 0.8978, 0.9095, 0.3803], ["Al", 0.9051, 0.713, 0.9571], ["Al", 0.8435, 0.9604, 0.8608], ["Al", 0.4277, 0.8186, 0.9629], ["Al", 0.8928, 0.5439, 0.7108]]}, "run_times": ["r²SCAN and HSE06 on the channel's crystal in our DFT code (8 atoms): 8 s on 16 vCPUs (Intel Xeon).", "melt and quench of the insulator on the channel with PET-MAD, 10 runs (308 atoms): 594 to 1,898 s each on 16 vCPUs (AMD EPYC, Intel Xeon).", "r²SCAN relaxation of the stack in our DFT code, 10 runs (404 atoms): 124 to 900 s each on 16 vCPUs (AMD EPYC, Intel Xeon).", "melt, quench and vibrations of the glass with PET-MAD, on its energy's gradient, 6 runs (132 atoms): 6,051 to 6,151 s each on 4 vCPUs (AMD EPYC).", "r²SCAN relaxation of the glass in our DFT code, 6 runs (132 atoms): 72 to 266 s each on 16 vCPUs (AMD EPYC, Intel Xeon).", "levels of the glass in our DFT code, once with HSE06 and twice with dielectric-dependent PBE0, 6 runs (132 atoms): 98 to 280 s each on 16 vCPUs (AMD EPYC, Intel Xeon)."]}